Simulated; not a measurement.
{"formula": "Ca2LaVN4", "space_group": "Pmn2_1", "property": "Raman spectrum", "method": {"name": "harmonic modes at Γ, from force constants, Born charges and Raman tensors by perturbation theory in r²SCAN, with Placzek's formula for a powder's areas at 532 nm and 300 K, off resonance", "program": "The DFT code, with our own scripts for the modes, their symmetries and their areas", "known_error": "In our tests on 40 insulators, half of 110 measured Raman lines were met within 1.4%, and nine in ten within 7%; the line of largest area was the one that is measured strongest in 8 of 10 crystals (whose spectra we took from memory), and no efficiency was set against a measured one."}, "notes": ["Strongest means of largest area. Widths aren't calculated, and a narrow line may stand taller.", "Only a few kinds of bond are examined in naming a mode's motion, so it may also stretch others.", "Stability away from Γ wasn't calculated.", "The remaining notes are on the crystal's structure and ground state.", "The gap in r²SCAN is typically 20 to 30% too narrow, by our tests."], "caution": "Some of these results are doubtful; see the notes after them.", "values": {"lines_allowed_by_symmetry": 45, "strongest_line_cm-1": 408, "strongest_line_percent_of_area": 16, "strongest_line_efficiency_1e-9_per_cm_per_sr": 360, "total_efficiency_1e-9_per_cm_per_sr": 2200, "lines": [{"frequency_cm-1": 56, "symmetry": "A2", "area_percent_of_strongest": 66, "kinetic_energy_and_motion": "La 64%, N 17%"}, {"frequency_cm-1": 102, "symmetry": "A1", "area_percent_of_strongest": 16, "kinetic_energy_and_motion": "La 82%"}, {"frequency_cm-1": 103, "symmetry": "B2", "area_percent_of_strongest": 9, "kinetic_energy_and_motion": "La 94%"}, {"frequency_cm-1": 113, "symmetry": "A2", "area_percent_of_strongest": "<1", "kinetic_energy_and_motion": "Ca 62%, N 24%"}, {"frequency_cm-1": 127, "symmetry": "B1", "area_percent_of_strongest": 2, "kinetic_energy_and_motion": "Ca 40%, La 36%, N 20%"}, {"frequency_cm-1": 149, "symmetry": "A1", "area_percent_of_strongest": 37, "kinetic_energy_and_motion": "La 53%, N 19%"}, {"frequency_cm-1": 167, "symmetry": "B2", "area_percent_of_strongest": 1, "kinetic_energy_and_motion": "V 34%, N 33%, La 21%; shifts VN₄ groups"}, {"frequency_cm-1": 170, "symmetry": "A2", "area_percent_of_strongest": 10, "kinetic_energy_and_motion": "Ca 77%"}, {"frequency_cm-1": 188, "symmetry": "B1", "area_percent_of_strongest": "<1", "kinetic_energy_and_motion": "Ca 79%"}, {"frequency_cm-1": 192, "symmetry": "A1", "area_percent_of_strongest": 7, "kinetic_energy_and_motion": "V 34%, N 34%, Ca 31%"}, {"frequency_cm-1": 193, "symmetry": "B2", "area_percent_of_strongest": 4, "kinetic_energy_and_motion": "N 41%, La 23%, V 20%"}, {"frequency_cm-1": 207, "symmetry": "A2", "area_percent_of_strongest": 38, "kinetic_energy_and_motion": "N 41%, Ca 28%, V 25%"}, {"frequency_cm-1": 217, "symmetry": "A1", "area_percent_of_strongest": 21, "kinetic_energy_and_motion": "Ca 67%, N 17%"}, {"frequency_cm-1": 222, "symmetry": "B1", "area_percent_of_strongest": 4, "kinetic_energy_and_motion": "Ca 88%"}, {"frequency_cm-1": 232, "symmetry": "B2", "area_percent_of_strongest": "<1", "kinetic_energy_and_motion": "Ca 88%"}, {"frequency_cm-1": 239, "symmetry": "B1", "area_percent_of_strongest": 3, "kinetic_energy_and_motion": "N 53%, Ca 24%, V 17%"}, {"frequency_cm-1": 240, "symmetry": "A2", "area_percent_of_strongest": 9, "kinetic_energy_and_motion": "Ca 82%"}, {"frequency_cm-1": 264, "symmetry": "B2", "area_percent_of_strongest": 5, "kinetic_energy_and_motion": "Ca 67%, N 20%"}, {"frequency_cm-1": 276, "symmetry": "A1", "area_percent_of_strongest": 16, "kinetic_energy_and_motion": "Ca 72%, N 20%"}, {"frequency_cm-1": 282, "symmetry": "A1", "area_percent_of_strongest": 20, "kinetic_energy_and_motion": "Ca 62%, N 16%"}, {"frequency_cm-1": 292, "symmetry": "B2", "area_percent_of_strongest": 5, "kinetic_energy_and_motion": "N 62%, Ca 22%"}, {"frequency_cm-1": 308, "symmetry": "A2", "area_percent_of_strongest": 6, "kinetic_energy_and_motion": "N 80%, V 16%; turns VN₄ groups"}, {"frequency_cm-1": 320, "symmetry": "B2", "area_percent_of_strongest": 2, "kinetic_energy_and_motion": "Ca 58%, V 21%, N 20%"}, {"frequency_cm-1": 324, "symmetry": "B1", "area_percent_of_strongest": 2, "kinetic_energy_and_motion": "N 68%, Ca 25%"}, {"frequency_cm-1": 325, "symmetry": "A1", "area_percent_of_strongest": 3, "kinetic_energy_and_motion": "N 70%"}, {"frequency_cm-1": 333, "symmetry": "A2", "area_percent_of_strongest": 9, "kinetic_energy_and_motion": "N 65%, Ca 28%"}, {"frequency_cm-1": 358, "symmetry": "B1", "area_percent_of_strongest": 3, "kinetic_energy_and_motion": "N 89%; turns VN₄ groups"}, {"frequency_cm-1": 408, "symmetry": "A1", "area_percent_of_strongest": 100, "kinetic_energy_and_motion": "N 90%; bends VN₄ groups"}, {"frequency_cm-1": 417, "symmetry": "B1", "area_percent_of_strongest": 13, "kinetic_energy_and_motion": "N 82%; bends VN₄ groups"}, {"frequency_cm-1": 423, "symmetry": "A1", "area_percent_of_strongest": 30, "kinetic_energy_and_motion": "N 76%, V 19%; bends VN₄ groups"}, {"frequency_cm-1": 425, "symmetry": "A2", "area_percent_of_strongest": 50, "kinetic_energy_and_motion": "N 89%; bends VN₄ groups"}, {"frequency_cm-1": 449, "symmetry": "B2", "area_percent_of_strongest": 2, "kinetic_energy_and_motion": "N 70%, V 27%; bends VN₄ groups"}, {"frequency_cm-1": 478, "symmetry": "B2", "area_percent_of_strongest": 5, "kinetic_energy_and_motion": "N 87%; bends VN₄ groups"}, {"frequency_cm-1": 504, "symmetry": "B2", "area_percent_of_strongest": 25, "kinetic_energy_and_motion": "N 96%; bends VN₄ groups"}, {"frequency_cm-1": 530, "symmetry": "A1", "area_percent_of_strongest": 19, "kinetic_energy_and_motion": "N 97%; bends VN₄ groups"}, {"frequency_cm-1": 537, "symmetry": "A2", "area_percent_of_strongest": 16, "kinetic_energy_and_motion": "N 93%; bends VN₄ groups"}, {"frequency_cm-1": 539, "symmetry": "B1", "area_percent_of_strongest": 10, "kinetic_energy_and_motion": "N 93%; bends VN₄ groups"}, {"frequency_cm-1": 596, "symmetry": "B1", "area_percent_of_strongest": 3, "kinetic_energy_and_motion": "N 63%, V 36%; stretches V–N antisymmetrically"}, {"frequency_cm-1": 606, "symmetry": "A1", "area_percent_of_strongest": 10, "kinetic_energy_and_motion": "N 65%, V 34%; stretches V–N antisymmetrically"}, {"frequency_cm-1": 642, "symmetry": "A1", "area_percent_of_strongest": 2, "kinetic_energy_and_motion": "N 73%, V 27%; stretches V–N antisymmetrically"}, {"frequency_cm-1": 655, "symmetry": "B2", "area_percent_of_strongest": "<1", "kinetic_energy_and_motion": "N 73%, V 26%; stretches V–N antisymmetrically"}, {"frequency_cm-1": 659, "symmetry": "A2", "area_percent_of_strongest": 11, "kinetic_energy_and_motion": "N 69%, V 30%; stretches V–N antisymmetrically"}, {"frequency_cm-1": 692, "symmetry": "B2", "area_percent_of_strongest": "<1", "kinetic_energy_and_motion": "N 77%, V 23%; stretches V–N antisymmetrically"}, {"frequency_cm-1": 791, "symmetry": "A1", "area_percent_of_strongest": 19, "kinetic_energy_and_motion": "N 97%; stretches V–N symmetrically"}, {"frequency_cm-1": 793, "symmetry": "B2", "area_percent_of_strongest": 3, "kinetic_energy_and_motion": "N 96%; stretches V–N symmetrically"}], "optical_modes_by_where_symmetry_allows_them": {"Raman": "10A2", "Raman and infrared": "13A1 + 9B1 + 13B2"}, "mean_electronic_permittivity": 5.81}, "structure": {"cell": {"a": 7.384, "b": 6.689, "c": 5.369}, "sites": [["Ca", "4b", 0.2435, 0.1618, 0], ["La", "2a", 0, 0.3708, 0.498], ["V", "2a", 0, 0.6851, 0.0347], ["N", "2a", 0, 0.4117, 0.979], ["N", "2a", 0, 0.6952, 0.3654], ["N", "4b", 0.2119, 0.8107, 0.9446]], "relaxed_in": "r²SCAN", "starting_structure": "a calculated one from the Alexandria database"}, "ground_state": {"method": "r²SCAN", "program": "dft", "energy_above_hull_meV_per_atom": 54, "magnetic_order": "none"}, "notes_on_the_results": {"notes": ["The line at 56 cm⁻¹ is 66% as strong as the strongest, so the calculation's error could make them change places.", "In the vibration at 408 cm⁻¹, with the largest move of an atom taken as 0.1 Å, the first-order changes of length include −0.02 to +0.03 Å for V–N (1.78 to 1.85 Å long, and changing most at 1.84), −0.01 to +0.05 Å for Ca–N (2.24 to 2.46 Å long, and changing most at 2.42) and −0.09 to +0.08 Å for La–N (2.28 to 2.60 Å long, and changing most at 2.47).", "For the three strongest lines, the sites with at least 15% of the kinetic energy are: N3 (68%) and N2 (22%) in the A1 line at 408 cm⁻¹; La (64%) in the A2 line at 56 cm⁻¹; N3 (52%) and N1 (35%) in the A2 line at 425 cm⁻¹. An element's sites are numbered in the structure's order.", "With a least direct gap of only 2.12 eV in r²SCAN, the Raman strengths are rough, and in our test a gap of 1.2 eV gave ZnO the wrong strongest line. They grow fast as a gap narrows, so any error in the gap shows in them, and a laser of 2.33 eV that is near the real gap, or above it, gives other strengths, by resonance.", "Polar modes are given at their transverse frequencies, with only the Raman area that is scattered within about 15 cm⁻¹ of those. Their longitudinal and oblique waves scatter at other frequencies, up to 810 cm⁻¹, and are left out of the lines, the total and the shares."]}, "run_times": {"this_property": ["r²SCAN DFPT Γ-point phonons, permittivity and Born charges with their ground state (16 atoms, 72 k-points, further k-points of its own for the field's response): 36 s on 16 vCPUs (AMD EPYC).", "r²SCAN DFPT Raman tensors and χ⁽²⁾ with their ground state (16 atoms, 60 k-points, further k-points of its own for the field's response): 2.2 min on 16 vCPUs (AMD EPYC).", "Together these used 45 vCPU-minutes."]}}